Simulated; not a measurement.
{"formula": "SrWO4", "space_group": "P4/nbm", "property": "point defect", "of": {"defect": "interstitial Sr"}, "method": {"name": "r²SCAN supercell at one k-point, searched from several starting structures in PBEsol, relaxed in VASP, given its energies by single points in our DFT code, corrected for its size, and set against HSE06's band edges", "program": "VASP 6.6.1 for the supercells' structures, with our DFT code for their energies, our DFT code for the band edges and the permittivity, and pydefect 0.10.1 for the correction", "known_error": "This sort of defect wasn't checked systematically, but donors' levels deeper than 0.1 eV were 0.4 eV from measured ones on average, and anion vacancies' 0.6 eV; formation energies were 0.5 eV off for Schottky and Frenkel pairs, nearly all in halides, and a like calculation of neutral oxygen vacancies was 0.8 eV off. All those tests but the oxygen vacancies' had VASP's energies for the supercells, and not our DFT code's. The cells weren't relaxed again in our DFT code, which would usually change the energies only slightly. A capture's relaxation and emission peak are more sensitive to that."}, "notes": ["Charges from +2 to 0 were calculated, in a supercell of 48 atoms whose images lie 9.7 Å apart. There, at one mean-value k-point, away from Γ, VASP relaxed eight defect structures with PBEsol, and then, with r²SCAN, the best at each charge that the defect held. A relaxation stops, often at its first step in the second functional, once it is predicted to gain under 4 meV more in the first or 8 meV in the second, and that gain is counted. One that runs out of steps may have up to 50 meV left. The size correction (after Kumagai and Oba) uses a static permittivity of 8.8 to 9.4 by axis.", "Only its likeliest places were calculated, so a lower one may have been missed. Only the nearest neighbours are listed, so longer bonds may be left out. In such a compound of W, HSE06's gap may be too wide as well as too narrow, and the levels' depths err with it. The edges' error also passes into the formation energies of charged states, and of those with a shallow or localised carrier.", "The remaining notes are on the crystal's structure and ground state.", "In a wide-gap oxide of Ti, V, Nb, Ta, Mo or W, the gap in r²SCAN is typically 0 to 15% below the measured edge of absorption, by our tests."], "caution": "Some of these results are doubtful; see the notes after them.", "values": {"host_band_gap_eV": 5.34, "stable_charges": [2, 1, 0], "further_charges_may_be_stable": true, "transition_levels": [{"charges": "+2/+1", "above_valence_band_eV": 3.68, "below_conduction_band_eV": 1.66, "kind": "electron localised at the defect"}, {"charges": "+1/0", "above_valence_band_eV": null, "below_conduction_band_eV": null}], "formation_energy_with_fermi_level_at_valence_band_top_eV": {"+2": -3.98, "+1": -0.29, "0": null}, "formation_energy_with_fermi_level_in_mid_gap_eV": null, "growth_for_these_energies": {"favours_the_defect": "most", "chemical_potentials_from_elements_at_0_K_eV": {"Sr": -3.31}, "in_equilibrium_with": ["elemental W", "solid Sr₇W₄O₁₉ from the Materials Project"]}, "opposite_growth": {"chemical_potentials_from_elements_at_0_K_eV": {"Sr": -6.71}, "in_equilibrium_with": ["O₂ gas at 1000 K and 1 bar", "solid WO₃ from the Materials Project"], "adds_to_formation_energy_eV": 3.4}, "unpaired_electrons": {"+2": 0, "+1": 1}, "capture_of_a_carrier": {"charge_before": 1, "captures": "hole", "zero_phonon_line_eV": 3.68, "relaxation_energy_eV": 0.91, "mean_phonon_energy_meV": 84, "huang_rhys_factor": 10.8, "classical_barrier_to_nonradiative_capture_eV": 2.11, "emission_peak_if_radiative_eV": 2.77, "emission_width_at_300_K_eV": 0.68}}, "structure": {"origin_choice": 2, "cell": {"a": 5.864, "c": 5.079}, "sites": [["Sr", "2a", 0.25, 0.25, 0], ["W", "2d", 0.75, 0.25, 0.5], ["O", "8m", 0.0825, 0.9175, 0.2777]], "relaxed_in": "r²SCAN", "starting_structure": "a guess, made by putting other elements into another crystal's structure, and relaxing or resizing it with learned potentials"}, "ground_state": {"method": "r²SCAN", "program": "our DFT code", "energy_above_hull_meV_per_atom": 46, "magnetic_order": "none"}, "notes_on_the_results": {"notes": ["Aligned by the mean electrostatic potential, HSE06's valence-band top lies 0.72 eV below r²SCAN's, and its conduction-band bottom 0.39 eV above r²SCAN's, whose gap is 4.22 eV with the supercell's settings. These values leave out spin–orbit coupling, which narrows the ground state's gap by 0.03 eV. Unless it is said below, a deep level stays put while those edges move, so its depth changes by that edge's shift.", "The formation energies and levels are from single points in our DFT code with r²SCAN, at the same k-point, on the structures that VASP relaxed: the perfect cell's and the defect's at charges of +2, +1 and 0, and also as the trapped electron distorts it. The elements' energies are our DFT code's too, as the chemical potentials are. The structures, the spins, the orbitals that decide which states count, the band masses and the relaxation that follows a capture are VASP's. So are r²SCAN's own gap and band edges above, and the energy by which the perfect crystal traps a carrier, which therefore compares only roughly with the energies here.", "At the level (+2/+1) the electron is localised on a single W (one with 5 O neighbours). Its energy is taken from the orbital that it fills, in the distorted cell with that orbital empty, since r²SCAN would spread it out, and moves with the conduction-band bottom from r²SCAN to HSE06. The level (+1/0) isn't given: a further electron may well be held like the one before it, but this method can't show how deeply. It isn't known whether the defect can turn negative.", "At a charge of +2, it has 8 O at 2.46 to 2.74 Å, and one Sr atom has moved 1.9 Å away from it. At a charge of +1 the defect has the localised electron. 70% of its orbital is on one W, with 18% in all on two O nearby. The W's 5 bonds to O, of 1.78 to 2.26 Å, lengthen by between 0.02 and 0.08 Å.", "From its element at 0 K, whatever else that would form, it costs 3.31 eV less.", "At a charge of +1 the defect can capture a hole from the valence-band top, which frees 3.68 eV. The atoms then move, by 2.5 amu^½ Å in mass-weighted distance, and give 0.91 eV to phonons, so the emission peaks at 2.77 eV. Of that relaxation, 0.31 eV is the correction for the cell's size, mostly for the ions' polarisation beyond it. The motion and its forces are only those within the cell. By the forces that set off that motion, the phonons' mean energy is 84 meV, and so the Huang–Rhys factor is 11. That makes the band 0.65 eV wide at half its height in the cold, and 0.68 eV at 300 K. The two states' parabolas cross 2.1 eV up, which is the classical barrier to capture without light. Any error in HSE06's gap passes into these energies. Stiff modes rule the phonons' mean energy, so the Huang–Rhys factor is a lower bound. The hole is taken from its band's edge, though by this method it first traps itself in this crystal, by 0.80 eV, which would lower the zero-phonon line by as much. In our tests in GaN, this method's emission peaks were 0.15 to 0.9 eV too low.", "These further numbers aren't settled. A state at a charge of 0 isn't counted, since this method can't put a further, loosely held electron on the same footing as the trapped first one. If it is counted, then by r²SCAN's own states, at +2, +1 and 0, without the trapped one, (+1/0) lies 0.12 eV below the conduction-band bottom. A carrier in a wide orbital is counted from its band edge there, and moves with it from r²SCAN to HSE06. The energy of so spread an electron depends on the cell. At its one k-point, the perfect crystal's lowest empty level lies 0.21 eV above the conduction-band bottom.", "By this method an electron also traps itself in the perfect crystal, by 0.61 eV, so no more than the rest of its depth binds it to the defect.", "These numbers aren't settled, and are only for information. With the Fermi level at the valence-band top, the formation energy came out at 4.82 eV or less at a charge of 0. A bound isn't a run's energy, but that of the next charge with a weakly bound carrier added.", "O₂ is taken as no richer than at 1000 K and 1 bar, and all else is at 0 K. With the Fermi level less than 1.99 eV above the valence-band top its energy is below zero, so it would form until it had pushed the Fermi level back.", "At one or more charges, the potentials at the distant atoms, on which the correction for the supercell's size is aligned, disagree among themselves. So that correction is unusually uncertain there, and the values that it's likeliest to spoil aren't given.", "The remaining notes are on the crystal's structure and ground state.", "The crystal's relaxation began in space group P2/c with 12 atoms in the primitive cell, and ended within 0.03 Å of the higher symmetry of space group P4/nbm.", "The crystal lies 46 meV per atom above another structure of this formula, one from the Materials Project in space group I4_1/a."]}, "run_times": {"this_property": ["Our DFT code, r²SCAN single point (12 atoms, 48 k-points): 6 s on 4 vCPUs (AMD EPYC).", "Our DFT code, HSE06 single point with band energies (12 atoms, 36 k-points, bands at 1 k-point): 20 s on 16 vCPUs (AMD EPYC).", "Our DFT code, r²SCAN single point with band energies (12 atoms, 108 k-points, bands at 4 k-points): 7 s on 4 vCPUs (AMD EPYC).", "Our DFT code, r²SCAN DFPT Γ-point phonons, permittivity and Born charges with their ground state (12 atoms, 48 k-points, further k-points of its own for the field's response): 15 s on 16 vCPUs (AMD EPYC).", "pydefect, finite-size charge corrections, 13 runs: 2 to 4 s each on 4 vCPUs (AMD EPYC), summing to 32 s.", "Our DFT code, r²SCAN single point, 5 runs (1 k-point): from 10 s (48 atoms) to 30 s (49 atoms, spin-polarised, charged cell) on 4 vCPUs (Intel Xeon), summing to 90 s.", "Our DFT code, r²SCAN single point with band energies (12 atoms, 108 k-points, bands at 14 k-points): 9 s on 4 vCPUs (Intel Xeon).", "Its runs, timed or not, include those on the perfect crystal, and any on an element, but not those behind its hull of competing phases."]}}